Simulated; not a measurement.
{"formula": "C6H5N3O", "space_group": "P2_1/c", "property": "refractive index and optical absorption", "method": {"name": "r²SCAN+rVV10 by independent particles, moved to HSE06's gap, without excitons, local fields, phonons or spin–orbit coupling", "program": "dft", "known_error": "In our tests on three crystals of molecules or rare-gas atoms the refractive index was 6 to 9% too high, partly because their relaxed cells are denser than the measured ones."}, "notes": ["Local fields, which are strong in a molecule or a molecular ion, would lower the index most along its bonds, and can halve the birefringence, though they hardly changed a carbonate's.", "The onsets rest on HSE06's gap, which is too narrow in such crystals, and leave out excitons, which lower a real edge and so take back much of that error, or reverse it. In our two tests, that gap lay 0.3 and 0.4 eV above the measured edge of absorption.", "Coordinates of k are in the reciprocal axes of the conventional cell.", "The remaining notes are on the crystal's structure and ground state.", "In a crystal of molecules, the gap in r²SCAN+rVV10 was typically 35 to 45% narrower than by G₀W₀ in our tests."], "values": {"refractive_index_at_long_wavelengths": 1.83, "electronic_permittivity": 3.35, "refractive_index_at_589_nm": 1.89, "refractive_index_at_589_nm_by_polarisation": {"along b": 1.83, "at 14° from a": 1.86, "at 41° from c": 1.98}, "birefringence_at_long_wavelengths": 0.15, "birefringence_at_589_nm": 0.157, "abbe_number": 18, "onset_of_direct_absorption_at_1_per_μm_eV": 4.22, "onset_above_band_gap_eV": 0.07, "onset_of_direct_absorption_at_10_per_μm_eV": 4.35, "direct_absorption_at_589_nm_per_μm": 0, "efficiency_of_an_ideal_solar_cell_0.5_μm_thick_by_direct_absorption_percent": 0.0}, "structure": {"cell": {"a": 4.761, "b": 19.764, "c": 6.814, "beta": 117.01}, "sites": [["C", "4e", 0.0141, 0.1168, 0.0663], ["C", "4e", 0.1103, 0.6912, 0.2318], ["C", "4e", 0.1157, 0.1429, 0.2802], ["C", "4e", 0.1934, 0.0678, 0.0212], ["C", "4e", 0.3393, 0.692, 0.449], ["C", "4e", 0.4531, 0.5765, 0.0883], ["H", "4e", 0.11, 0.7203, 0.0978], ["H", "4e", 0.2337, 0.5578, 0.9568], ["H", "4e", 0.3975, 0.639, 0.7376], ["H", "4e", 0.3902, 0.5149, 0.3095], ["H", "4e", 0.4478, 0.2219, 0.9734], ["O", "4e", 0.135, 0.0414, 0.8405], ["N", "4e", 0.2643, 0.6474, 0.5703], ["N", "4e", 0.3864, 0.1219, 0.4571], ["N", "4e", 0.4616, 0.05, 0.2094]], "relaxed_in": "r²SCAN+rVV10", "starting_structure": "a measured one from the Crystallography Open Database"}, "ground_state": {"method": "r²SCAN+rVV10", "program": "dft", "energy_above_hull_meV_per_atom": 166, "magnetic_order": "none"}, "notes_on_the_results": {"notes": ["Every transition is moved up by 0.73 eV, which makes the least direct gap 4.15 eV, as in HSE06. That is also its band gap.", "The transition across r²SCAN+rVV10's least direct gap, at the zone-boundary point k = (0.5, 0, 0), is forbidden or nearly so: its Kane energy 2|p|²/m is under 0.01 eV. The first transition at that point whose mean Kane energy is 1 eV or more lies 0.10 eV higher.", "Some polarisation reaches 1 per μm at 4.19 eV, and at 4.43 eV all of them do, a spread of 0.24 eV. The first polarisation lies at 18° from c and the last at 46° from a, 89° apart.", "Up to 11 eV, the mean ε₂, smoothed by 0.1 eV, has peaks of 6.1 at 5.3 eV, 3.3 at 7.2 eV and 1.6 at 8.8 eV."]}, "run_times": {"this_property": ["HSE06 single point with band energies (60 atoms, 12 k-points, bands at 6 k-points): 49 s on 16 vCPUs (Intel Xeon).", "r²SCAN+rVV10 single point with independent-particle optics (60 atoms, 30 k-points, 241 bands, k·p interpolation between the k-points): 48 s on 16 vCPUs (Intel Xeon).", "r²SCAN+rVV10 single point with independent-particle optics (60 atoms, 30 k-points, 1 k-point for the optics, 83 empty bands): 46 s on 16 vCPUs (Intel Xeon).", "Together these used 38 vCPU-minutes."]}}